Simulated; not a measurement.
{"formula": "Ag2AuAsTe4", "space_group": "P2/m", "property": "electric field gradients and quadrupole couplings", "method": {"name": "r²SCAN+rVV10", "program": "dft", "known_error": "These runs use's own PAW data, which differ from the ground state's."}, "notes": ["The gradients are for atoms at rest. Vzz is the tensor's principal value of largest size. A coupling is the size of eQVzz/h, for the isotope's tabulated quadrupole moment Q (Stone, IAEA, INDC(NDS)-0833, 2021). A site's number counts its element's sites in the structure's order.", "Spin–orbit coupling is left out, which can move the gradients at and beside Au and Te. In our tests it moved some heavy elements' by next to nothing, and Bi's in Bi₂Se₃ by over half."], "values": {"sites": {"Ag1": {"Vzz_1e21_V_per_m2": 2.55, "asymmetry": 0.32}, "Ag2": {"Vzz_1e21_V_per_m2": -12.6, "asymmetry": 0.08}, "Au": {"Vzz_1e21_V_per_m2": 16.0, "asymmetry": 0.35, "Vzz_axis": "at 89° to its shortest bond (to Te)", "isotope": "197Au", "quadrupole_coupling_size_MHz": 212, "highest_NQR_line_MHz": 108}, "As": {"Vzz_1e21_V_per_m2": 1.12, "asymmetry": 0.27, "isotope": "75As", "quadrupole_coupling_size_MHz": 8.42, "highest_NQR_line_MHz": 4.26}, "Te1": {"Vzz_1e21_V_per_m2": -10.3, "asymmetry": 0.19}, "Te2": {"Vzz_1e21_V_per_m2": -15.2, "asymmetry": 0.16}}}, "structure": {"cell": {"a": 7.258, "b": 4.078, "c": 7.296, "beta": 110.95}, "sites": [["Ag", "1a", 0, 0, 0], ["Ag", "1e", 0.5, 0.5, 0], ["Au", "1f", 0, 0.5, 0.5], ["As", "1g", 0.5, 0, 0.5], ["Te", "2m", 0.2247, 0, 0.7138], ["Te", "2n", 0.2761, 0.5, 0.227]], "relaxed_in": "r²SCAN+rVV10", "starting_structure": "a calculated one from the Alexandria database"}, "ground_state": {"method": "r²SCAN+rVV10", "program": "dft", "energy_above_hull_meV_per_atom": 39, "magnetic_order": "none"}, "notes_on_the_results": {"notes": ["By Löwdin's projections in the DFT code, Au's d orbitals hold 9.62 electrons, and dxy + dx²−y² − (dxz + dyz)/2 − dz² is −0.22, with z along the axis of Vzz. These counts move charge from anions to cations, so they compare only between sites with like neighbours, and to about 0.03 electron. A positive imbalance makes Vzz more positive, but uneven p orbitals, which aren't counted, often outweigh it.", "The gradient at Au is less sure than the known error says. Those of linear gold(I) were 11 to 38% too small, and those of square-planar gold(III) up to 1.9 mm/s off, most of all where the measured one is near zero.", "At Ag1, Ag2, As, Te1 and Te2, a coarser mesh of k-points may change the gradient by up to a quarter, or by 0.04 × 10²¹ V/m² where it is small."]}, "run_times": {"this_property": ["r²SCAN+rVV10 single point with electric field gradients (8 atoms, 1,920 k-points): 2.2 min on 16 vCPUs (Intel Xeon).", "r²SCAN+rVV10 single point with electric field gradients on a coarser k-mesh as a check (8 atoms, 960 k-points): 1.9 min on 4 vCPUs (Intel Xeon).", "r²SCAN+rVV10 single point (8 atoms, 432 k-points): 17 s on 16 vCPUs (AMD EPYC).", "Together these used 48 vCPU-minutes."]}}